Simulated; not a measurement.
{"material": "amorphous GeTe₄", "nominal_atomic_percent": {"Ge": 20.0, "Te": 80.0}, "how_its_cells_were_made": "A learned potential (a NEP) cooled 6 melts of about 100 atoms (starting temperature 1200 K) at 0.7 K/ps, under 0.3 GPa, and another, PET-MAD, annealed them. VASP, in r²SCAN+rVV10 without spin, then relaxed each glass's atoms and volume at 0 K. The melts were cooled under a load, which was chosen to bring six trial glasses near their measured densities. So fast a quench leaves more disorder than a real glass has, and the composition may really crystallise or unmix.", "cell": "Number 1 of 6. One cell's values scatter about the glass's.", "atoms_in_the_cell": {"Ge": 20, "Te": 80}, "structure": {"method": "A learned potential's quench, last relaxed in r²SCAN+rVV10 by our DFT code.", "cubic_cell_side_angstrom": 15.304, "positions_angstrom": {"Ge": [[3.46, 13.4, 14.47], [6.05, 9.11, 5.71], [10.78, 12.95, 12.19], [6.23, 7.55, 0.64], [4.69, 5.73, 3.18], [11.46, 6.66, 6.24], [11.59, 10.75, 13.14], [11.32, 3.9, 7.94], [10.59, 1.59, 3.04], [0.92, 0.1, 6.34], [12.3, 13.75, 0.89], [0.95, 10.64, 0.25], [1.89, 6.99, 1.21], [0.2, 14.5, 2.0], [6.59, 12.44, 12.67], [8.06, 15.08, 0.98], [4.84, 1.84, 2.51], [0.87, 2.83, 9.06], [13.11, 4.28, 3.5], [4.29, 4.56, 9.18]], "Te": [[3.92, 14.89, 3.45], [7.36, 12.33, 4.76], [13.65, 0.83, 13.32], [13.82, 4.78, 1.05], [14.01, 8.64, 14.93], [9.96, 8.37, 0.88], [6.03, 12.95, 8.63], [4.74, 11.3, 11.22], [3.66, 2.2, 0.16], [8.45, 13.31, 11.03], [4.69, 7.1, 9.63], [6.31, 13.51, 2.41], [7.16, 5.87, 4.02], [3.33, 11.76, 1.16], [3.13, 7.78, 3.62], [11.03, 5.74, 3.83], [10.94, 8.79, 9.83], [6.26, 3.65, 7.66], [12.08, 4.77, 12.08], [14.42, 1.53, 7.61], [14.5, 7.8, 2.31], [6.37, 1.17, 8.93], [8.28, 6.03, 1.07], [8.02, 9.33, 9.29], [3.64, 3.56, 4.14], [3.7, 12.55, 7.18], [0.09, 9.66, 8.89], [15.29, 5.02, 4.73], [10.37, 8.53, 12.5], [14.81, 8.63, 6.43], [13.02, 1.67, 4.01], [12.44, 13.88, 10.4], [5.76, 6.6, 6.4], [11.75, 10.85, 0.43], [7.2, 6.42, 10.64], [3.32, 0.59, 7.37], [15.03, 12.66, 14.27], [8.77, 10.1, 2.91], [3.9, 9.79, 7.0], [6.58, 8.52, 13.52], [13.48, 13.03, 4.49], [13.85, 8.06, 10.54], [13.66, 1.06, 0.97], [9.47, 5.71, 7.68], [4.43, 5.58, 0.55], [5.9, 5.17, 12.79], [10.41, 2.96, 0.91], [7.25, 14.62, 6.71], [11.95, 2.72, 10.26], [8.85, 2.23, 4.88], [1.85, 0.09, 15.15], [0.15, 6.37, 13.89], [9.03, 1.86, 9.95], [11.1, 13.29, 6.11], [2.33, 12.44, 12.31], [7.41, 2.32, 1.83], [10.19, 14.32, 2.69], [8.44, 9.94, 6.64], [0.21, 12.86, 6.29], [7.58, 10.91, 14.52], [2.96, 9.29, 14.41], [0.04, 4.28, 11.05], [5.99, 9.31, 2.9], [13.46, 5.4, 7.36], [2.17, 4.58, 7.66], [12.11, 9.21, 6.11], [14.13, 10.48, 12.29], [1.2, 0.99, 3.88], [1.16, 4.33, 2.18], [10.69, 1.59, 6.88], [11.82, 12.01, 8.39], [9.35, 4.84, 12.79], [10.82, 14.69, 14.12], [0.44, 10.31, 2.8], [0.76, 2.24, 12.79], [2.18, 7.51, 12.4], [4.33, 3.21, 11.44], [2.38, 0.89, 10.01], [5.63, 14.64, 13.75], [8.72, 2.17, 12.67]]}}, "density": {"method": "The volume that VASP's r²SCAN+rVV10 gave after the learned potential's quench.", "known_error": "It was about 4% under the measured density in 32 chalcogenide glasses and films.", "g_per_cm3": 5.4}, "thermal_conductivity": {"method": "Calculated by the harmonic theory of Allen and Feldman, in r²SCAN+rVV10 without spin, by our plane-wave PAW DFT code. That relaxed the cell's atoms again at its volume, to 0.003 eV/Å, and found its force constants by perturbation theory, at 300 eV and Γ. They were interpolated to 4×4×4 wavevectors. The long-ranged forces of the Born charges are left out in this cell, where the filled and empty levels at that k-point, which may be a defect's, lie within 0.5 eV, and the levels there are smeared by 0.05 eV. A mode's diffusivity sums its couplings to the others by the heat flux, and we gave that sum's delta function a Gaussian's standard deviation of 0.27 meV, which is four spacings of the lower half of the modes. The modes have Bose–Einstein statistics, and the structure is frozen at every temperature. Anharmonicity, the long free paths of sound waves, any electrons' heat and a film's interfaces are left out.", "known_error": "It usually reads low, and it failed its check on changes. For about 35 chalcogenide glasses and films at room temperature, it gave a median of about 0.75 of the measured value, and 0.6 to 1.15 for eight in ten. Most bulk selenides read about 0.7, as did Ge₂Sb₂Te₅, the best-measured film, while one laboratory's films and two Te-rich glasses mostly read high. It followed the changes among bulk Ge–Ga–Se glasses, but among like tellurides it did worse than assuming none. Other temperatures are unchecked, and many such glasses soften or crystallise below 600 K.", "at_300_k_w_per_m_k": 0.125, "along_x_y_and_z_at_300_k_w_per_m_k": [0.132, 0.124, 0.118], "by_temperature_w_per_m_k": {"100 K": 0.118, "150 K": 0.122, "200 K": 0.124, "250 K": 0.124, "300 K": 0.125, "400 K": 0.125, "500 K": 0.125, "600 K": 0.125}}, "run_times": ["r²SCAN+rVV10 relaxation, perturbation theory and Allen–Feldman sums in our DFT code (100 atoms): 3,150 s on 16 vCPUs (AMD EPYC)."]}